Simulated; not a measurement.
{"film": "Co", "face": "Co(0001)", "precursor": "CoCl2", "co_reactants": ["chd"], "abbreviations": {"chd": "1,3-cyclohexadiene, C6H8", "C6H6": "benzene, C6H6"}, "about": "A calculated cycle of thermal atomic layer deposition (ALD), in growth on one face of the film itself, so it says nothing of nucleation on another material. Its values are calculated, and use a measurement only where they say so. The precursor and the process may never have been tried, and volatility wasn't calculated. * marks an adsorbed species, (g) a gas and (s) a solid. Formulas show which atoms are joined, and no multiple bonds.", "caveat": "In rev-vdW-DF2's tests of this slab with Cl, CO and an adatom, a finer k-mesh than the energies' moved an energy of adsorption by up to 0.02 eV (1.2%), a wider cell (where the site was the same) by 0.01 eV (0.7%), and more held layers by 0.02 eV (0.9%), where the percentages are of those energies' mean size. r²SCAN+rVV10 makes the clean slab a stronger magnet than rev-vdW-DF2 does (1.80 μB an atom against 1.67), and can stand apart on it: counted from CH₄ and H₂, it puts a C atom 0.67 eV higher, against at most 0.13 on the pure metals without spin.", "series": ["Thermal ALD on Co(0001) with chd, in which the metal's precursor changes", "Thermal ALD on Co(0001) from CoCl2, in which the co-reactant changes", "Thermal ALD from CoCl2 and chd, in which the film or its face changes"], "conditions": "CoCl2 at 10 Pa for 2 s, then chd at 100 Pa for 10 s, each followed by 5 s in vacuum. Single CoCl2 units are in equilibrium with larger molecules, which are taken to land as such units with no barrier.", "method": {"slab": "The slab was cut from the crystal at rev-vdW-DF2's lattice (a = 2.478, c = 4.003 Å), and is 6.0 Å thick, with its lowest 50% of atoms held. It's a magnet in rev-vdW-DF2, with up to 1.7 μB on an atom, and the learned potentials that proposed its structures take no spin.", "dft": "Plane-wave PAW DFT in our DFT code. Each adsorbed fragment and each step was calculated alone on a slab about 11 to 14 Å wide. Learned potentials proposed poses and paths, and rev-vdW-DF2 gave the structures and the adsorbates' harmonic vibrations. r²SCAN+rVV10, optB88-vdW and RPBE are single points on those. optB88-vdW is close kin to rev-vdW-DF2, so their agreement shows little. RPBE has no dispersion, and can leave a molecule unbound on those structures, which acts as a false barrier to its landing, so its kinetics means little for bulky precursors.", "network": "The steps were listed by rule: the loss of each ligand, the scissions of small fragments, chosen transfers of H and of ligands, and the ways to volatile products. A step outside that list may be faster. A metal complex or silane that any of our cycles doses is taken only in the pose in which it lands, even where a step makes it on the face. Some have a form that is lower by 0.2 to about 2 eV, so such a step can be far too slow. A larger ligand breaks down only by the one or two routes that a rough search with the learned potential PET-MAD found easiest, and takes H in one order. That choice matters: for one Ru precursor, adding other cycles' carbon fragments cut the growth 7 to 600 times, and the precursor's own deposition thousands of times.", "rates": "Harmonic transition-state theory, on the adsorbates' own modes less a saddle's lowest, with those under 50 cm⁻¹ raised to that, and ideal gases with their full entropy. There's no tunnelling, and equivalent paths count once. Diffusion and a molecule's landing in its adsorbed state are assumed to have no barrier. An atom joins or leaves a solid, with no barrier, as a bare adatom. On a flat face a lone one usually lies well above the solid, so the last ligand may leave more easily at a real step or island. A metal atom can also do so with one of the face's O, as at a kink, and in a further run with one halogen. Either can give etching, which may or may not be real. Where DFT's layers of a compound film's own elements, or of Al or Zn, gather into islands, atoms also pass straight between those and the solids, which can speed etching as well as growth, though a step's values are a lone adatom's. Other atoms first have to leave theirs.", "simulation": "Our own mean-field rate equations, with 15 sites a nm² and nothing fitted to measurements, ran from the clean face for up to 100 cycles. Residues can go on building up for thousands, so even a growth that isn't marked as still changing may later fall, or stop. By-products never return, one with a metal, Si or B but no C or H leaves no faster than its vapour pressure in that functional allows (where it isn't also a reactant, and the calculated solids and 100 Pa of O2 can make it up; RPBE's is often many powers of ten above the others', and can give false etching), and the face keeps its structure. In a cycle, residues stay on top and block the face, and a solid that their chemical potentials favour is only noted. The precursor was also run by itself, on the steps that all its cycles on this face share, and once more with its metal's carbides, nitrides, oxides and phosphides free to grow and one atomic layer of the film within reach. Any carbon of its own can also become graphite, with no barrier, in a third such run, and in no other. In those three its own O, and its N except on a nitride, are crowded as its other fragments are. No other solid has a surface of its own, so the model can miss the growth of an oxide that ends a real window. The cycles ended sooner only where they repeated exactly, or were very slow to integrate. Any others are marked as still changing if their deposit varied by over 5% plus 0.005 atoms a nm² in the last 30, unless they swing. A swing's mean can depend on the time steps. Bare foreign adatoms that are under 1e-20 a site name no solid, unless the face also holds islands of them, or bare carbon chains.", "crowding": "A fragment's binding weakens as in DFT's layers of it, or of one with the same two or more atoms other than H, and steeply beyond the densest, which a small cell can make too sharp for a large ligand. Any other, and NH3, is raised by the layer's spreading pressure times its van der Waals footprint, and if it's volatile by at most its binding. Any attraction in DFT's layers is left out, unless single atoms gather into islands. A gas with a calculated vapour pressure counts as volatile above 1e-4 Pa, a sharp switch that can itself start or stop the growth. Only this cycle's own layers lend their curves, so another cycle on this face may crowd the same fragment differently. A molecule that may lie on top of the layer takes almost no room, so one that evaporates slowly can pile up past a layer. A metal complex's saddle is raised as its reactants are, and any other by the mean of its two sides. There are no hydrogen bonds between unlike species, so NH3 and H2O are hindered too much. In 5678 of our rev-vdW-DF2 calculations of a fragment or a saddle in a layer of another, made after this rule was chosen, the mean rise was 0.52 eV, and 0.80 eV by this rule, whose mean error was 0.50 eV (77% of the rises' mean size). 40% of those layers were of O, CO, Cl or F, and 75% on pure metals. A full layer can jam, since a step's products need their whole size in it, which can give a false lack of growth. Growth can be very sensitive to those sizes: making one residue 7% smaller cut one cycle's a hundredfold, and giving fragments that differ only in H their own sizes, in place of one, moved some onsets by over 200 K, in several functionals alike. The model also assumes that H crowds only H, that bare metal atoms crowd only each other, that a co-reactant's own O, N, halogen, Si, B, Al or Zn species crowd only each other (but for O beside a halide or oxide precursor), and that all the rest crowd each other. In DFT's layers those groups do crowd each other. The assumption stands in for a real layer's defects and for reactions on top of it, so the groups' amounts can add up to more than a real face holds. One further run has a single group. Where a layer was calculated in two cells, and its lone fragment binds more strongly in the wider one than in the narrower, that gain is left out, as is any smaller repulsion."}, "checks_against_measurements": ["This model missed our pass mark against published processes (70% of each outcome right, and temperatures within 50 K, better than guessing their median and 75% in order). So did an earlier version, whose cases guided its changes. It ran at its own doses, on flat faces, and is fitted to no case, but wasn't built blind to any. Growth counted, self-limited or not, at any temperature that the paper tried, unless one foreign solid stayed favoured. The figures are rev-vdW-DF2's. Its new cases are too few for a pass. Of 6 processes that grew the metal, it grew it in 3, but all of those are just old cases with one more dose. In 6 that grew an oxide or a nitride, it grew no metal, but nothing else either. For 7 precursors, its temperatures of decomposition were a mean 219 K from the published ones (42% of the absolute temperature; +162 K with its sign), or 120 K (23%; +40 K) if their carbon can become graphite, against 85 K for guessing their median. Many of the published ones are only upper bounds, and one is disputed. On the old cases, which are no test of the changes, it grew the metal in 19 of the 24 that did (RPBE in 4, and rev-vdW-DF2 in 2 if every adsorbate crowds every other), and wrongly in 3 of the 11 that didn't. It was off by 78 K (16%; +58 K) in 18 lowest reported temperatures of growth, against 47 K for guessing, and by 267 K (50%; +255 K) in 8 of decomposition, or 126 K (24%; +37 K) with graphite, against 86 K. Temperatures outside 50 to 650 °C count as those ends, and without graphite 9 of the 15 precursors didn't decompose below 650 °C. Most of the processes that grew the metal burn the ligands of Ru, Rh or Ir, and none confirms the model's growth from a chloride, or of a silicide or an aluminide.", "The model also missed our pass mark on published processes for Co, Cu, Ni, Pt, W and four nitrides, with no silicide or aluminide among them. They were listed beforehand, but the model was then changed after runs on closely related cycles, and a few weren't calculated. In rev-vdW-DF2 it grew the metal in 13 of 15 that did (7 if every adsorbate crowds every other, and 4 in RPBE), though two of those were only a Cu precursor's own decomposition. The count stayed at 13 until more of nitrogen's steps were added, which made it 14, but that came after these results had been seen, so the gain is no test. It grew the metal in just 2 of 12 more that had been set aside as poorer tests. It grew a conducting nitride in 2 of 10 that did, and only from 450 °C. Of 28 that gave an oxide, another nitride or nothing, it wrongly grew the conductor in 11 (4 with that crowding), and nothing in 14. With O₂ or O₃ as the only co-reactant, all 12 processes of Co, Cu, Ni and W really gave oxides, but it gave the metal in 7. It was off by a mean 122 K (23% of the absolute temperature; +89 K with its sign) in 11 lowest reported temperatures of growth, most of all on the nitrides, against 79 K for guessing their median. In 11 temperatures of decomposition, many only bounds and none on Cu or Ni, it was off by 264 K (51%; +264 K), or 135 K (26%; +84 K) with graphite, against 66 K. Those figures count as 650 °C the 2 that didn't grow below that, and the 7 that didn't decompose (1 with graphite).", "Against the tabulated enthalpies of 26 whole reactions of 12 precursors (halides, carbonyls and RuO₄), for each molecule of precursor, the mean absolute error was 1.57 eV (47% of the mean size) in rev-vdW-DF2, 1.59 (47%) in r²SCAN+rVV10, 1.94 (57%) in optB88-vdW and 1.76 (52%) in RPBE. Every one was too far uphill in every method, so the methods' spread doesn't show this error. VASP repeated three of them in all but RPBE, and was a further 0.05 to 0.36 eV uphill (2% to 13% of the error). In rev-vdW-DF2, 93 differences between them of over 0.3 eV (5.1 on average) were 15% off, and 95% had the right sign. So rev-vdW-DF2 missed our pass mark (0.5 eV and 15%). For 3 that burn two precursors' ligands, the mean absolute error was 5.53 eV (8.9% of the mean size) in rev-vdW-DF2, 4.46 (7.1%) in r²SCAN+rVV10, 5.67 (9.1%) in optB88-vdW and 4.88 (7.8%) in RPBE. So rev-vdW-DF2 missed our pass mark (the same).", "Against 15 barriers of small molecules on Ru, Rh, Ir and NiAl, derived from measurements (three are those of functionals that match molecular beams, one of them RPBE), the mean absolute error was 0.41 eV (46% of the mean size) in rev-vdW-DF2, 0.50 (55%) in r²SCAN+rVV10, 0.35 (39%) in optB88-vdW and 0.16 (18%) in RPBE. On average rev-vdW-DF2 put the 7 from the gas 0.56 eV (77%) too low, the 5 splittings on the surface 0.29 eV (31%) too low and the 3 recombinations 0.28 eV (22%) too high. In rev-vdW-DF2, 29 differences between them of over 0.2 eV (0.87 on average) were 58% off, and 86% had the right sign. So rev-vdW-DF2 missed our pass mark (0.2 eV and 25%, with differences under 50% off and 85% right in sign). RPBE met it. Trends between faces are barely tested. No measured case had a halogen, a precursor or a large ligand, or was on Mo or a silicide.", "Against 9 binding energies of H, O and small molecules on Ru, Rh and Ir, derived from measurements, the mean absolute error was 0.33 eV (29% of the mean size) in rev-vdW-DF2, 0.49 (43%) in r²SCAN+rVV10, 0.33 (29%) in optB88-vdW and 0.29 (25%) in RPBE. In rev-vdW-DF2, all of them were too strong. RPBE's error is mostly that of NH₃ and two alkanes, which it binds too weakly or not at all. In rev-vdW-DF2, 7 differences between them of over 0.2 eV (0.61 on average) were 25% off, and 100% had the right sign. So rev-vdW-DF2 missed our pass mark (0.2 eV and 25%, with differences under 50% off and 85% right in sign). Trends between faces are barely tested. No measured case had a halogen, a precursor or a large ligand, or was on Mo or a compound."], "this_network": {"fragments": 49, "steps": {"with a saddle": 59, "with no saddle on their lowest proposed path": 1, "with an estimated top": 1, "dropped, since a fragment of theirs falls apart by itself": 2}, "layers": 7}, "how_steps_are_given": "Each functional's list is the reaction energy and the barrier (electronic, in eV), and log10 of the rate constant per second at 200, 300 and 400 °C. All are for the bare face, and count from reactants that lie apart, so crowding changes them. A rate is the constant times each reactant's coverage, and a landing's is for one site at its dose's pressure. The bonds and the prefactor are rev-vdW-DF2's, and the prefactor goes with the electronic barrier at 300 °C. The lists of fastest steps rank only scissions, chosen transfers and desorption, and not additions or most other reverse steps, which may be faster.", "cycle": {"simulation": "rev-vdW-DF2's at 300 °C", "outcome": "unlimited growth", "its last cycle's balance for each Co atom, to two figures, without traces but with side reactions, which an endless supply of gas can make huge": "0.5 [CoCl2]2(g) + 0.23 chd(g) → Co(s) + 0.23 C6H6(g) + 0.99 Cl2(g) + 0.22 H2(g)", "doubt": "For its gases to leave at 300 °C, the model's crowding has to weaken their binding: Cl2's by at least 2.8 eV. On a real face they may stay, or react in another way.", "route": "One closed route along that cycle's net flows, for one unit of Co. Others run beside it, so its net reaction needn't be the balance. By rev-vdW-DF2's free energies, about 1e-4 Pa of each by-product would stop it, and the model lets none build up. On balance this route takes up no chd.", "net": {"reaction": "1/2 [CoCl2]2(g) → Co(s) + Cl2(g)", "electronic energy, and free energy at 200, 300 and 400 °C with each gas at 1 bar, in eV": {"rev-vdW-DF2": [1.0, 0.86, 0.83, 0.81], "r²SCAN+rVV10": [1.73, 1.59, 1.56, 1.54], "optB88-vdW": [1.14, 0.99, 0.97, 0.94], "RPBE": [1.41, 1.27, 1.24, 1.22]}, "agreement": "The functionals agree on the sign at 300 °C, where they differ by up to 0.73 eV, or 63% of its mean size.", "by_other_methods": {"about": "Enthalpy at 298 K, partly from measurement. The gases and the solid's free atoms are in each method, in Gaussians, with rev-vdW-DF2's vibrations. The atoms condense by their elements' measured enthalpies of sublimation (CRC Handbook, 2000), and a compound forms from its elements in rev-vdW-DF2. It has no spin–orbit coupling, whose lowering of a heavy atom would put deposition further downhill. No rate or simulation uses it. Against the tabulated enthalpies of 12 reductions of gaseous halides and oxides by H₂, the mean absolute error was 0.46 eV (20% of the mean size) in ωB97M-V, 0.55 (23%) in ωB97M(2) and 0.35 (15%) in CCSD(T). So ωB97M-V missed our pass mark (0.5 eV and 15%). On the 26 reactions by which the slabs' methods were checked, the mean absolute error was 0.72 eV (21% of the mean size) in ωB97M-V, 0.85 (25%) in ωB97M(2) and 0.32 (9.4%) in CCSD(T). On the 3 that burn ligands, the mean absolute error was 1.68 eV (2.7% of the mean size) in ωB97M-V, 1.68 (2.7%) in ωB97M(2) and 0.32 (2.1%) in CCSD(T) (on the 1 that gave a value). No scored case had Rh or Ir. The double hybrid ωB97M(2) can break down on Ni and Co complexes: it gives 4.0 eV for Ni(CO)4 → Ni + 4 CO, over twice CCSD(T)'s 1.9. No scored case had Co.", "enthalpy_at_25_°C_eV": {"ωB97M-V": 1.66, "ωB97M(2)": 1.85}}}, "doses": [{"dose": "CoCl2", "sum": "1/2 [CoCl2]2(g) → Co(s) + Cl2(g)", "steps": [{"step": "[CoCl2]2(g) → 2 CoCl2*", "times": "1/2", "rev-vdW-DF2": [-5.22, 0.0, 3.7, 3.6, 3.3], "r²SCAN+rVV10": [-4.8, 0.0, 3.7, 3.5, 2.7], "optB88-vdW": [-5.14, 0.0, 3.7, 3.6, 3.1], "RPBE": [-2.94, 0.0, 3.1, 1.4, 0.1]}, {"step": "CoCl2* → CoCl* + Cl*, with no saddle by assumption", "note": "Many starts of CoCl2* fell apart as they relaxed on the learned potential PET-MAD, so the simulation lets it split and rejoin with no saddle, beside any path that has one. DFT didn't test that.", "reaction_energy_eV": {"rev-vdW-DF2": 0.04, "r²SCAN+rVV10": -0.18, "optB88-vdW": 0.05, "RPBE": -0.19}}, {"step": "CoCl* → Co* + Cl*", "rev-vdW-DF2": [-0.14, 0.14, 10.5, 10.8, 11.0], "r²SCAN+rVV10": [-0.17, 0.06, 11.4, 11.5, 11.6], "optB88-vdW": [-0.09, 0.18, 10.1, 10.4, 10.6], "RPBE": [0.21, 0.5, 6.7, 7.6, 8.3], "bonds_at_the_saddle": "Co–Cl 3.10 Å", "log10_prefactor": 12.0}, {"step": "2 Cl* → Cl2(g)", "note": "No minimum was found for Cl2*, whose pieces stand for it.", "rev-vdW-DF2": [4.75, 4.75, -34.1, -25.4, -19.3], "r²SCAN+rVV10": [5.43, 5.43, -41.4, -31.4, -24.5], "optB88-vdW": [4.73, 4.73, -33.9, -25.2, -19.2], "RPBE": [3.79, 3.79, -23.9, -17.0, -12.2], "log10_prefactor": 16.3}, {"step": "Co* → Co(s)", "reaction_energy_eV": {"rev-vdW-DF2": -1.03, "r²SCAN+rVV10": -0.95, "optB88-vdW": -0.98, "RPBE": -0.94}}]}]}, "competing_reactions": {"fastest_steps_of_each_reactant_and_ligand": {"CoCl2*": [{"step": "CoCl2* → CoCl* + Cl*, with no saddle by assumption", "values": "as above"}, {"step": "CoCl2* → CoCl* + Cl*", "rev-vdW-DF2": [0.04, 0.23, 10.1, 10.5, 10.9], "r²SCAN+rVV10": [-0.18, 0.1, 11.5, 11.7, 11.8], "optB88-vdW": [0.05, 0.25, 9.9, 10.4, 10.7], "RPBE": [-0.19, 0.29, 9.6, 10.1, 10.5], "bonds_at_the_saddle": "Co–Cl 2.83 Å", "log10_prefactor": 12.6}, {"step": "CoCl2* → CoCl2(g)", "rev-vdW-DF2": [3.39, 3.39, -18.4, -12.3, -8.0], "r²SCAN+rVV10": [3.11, 3.11, -15.4, -9.8, -5.9], "optB88-vdW": [3.31, 3.31, -17.6, -11.6, -7.4], "RPBE": [1.99, 1.99, -3.5, 0.0, 2.5], "log10_prefactor": 17.5}], "chd*": [{"step": "chd* → cyclo[CH2CHCHCHCHCH]* + H*", "rev-vdW-DF2": [-0.52, 0.12, 12.6, 12.7, 12.7], "r²SCAN+rVV10": [-0.55, 0.08, 13.0, 13.0, 13.0], "optB88-vdW": [-0.48, 0.2, 11.8, 12.0, 12.2], "RPBE": [-0.37, 0.25, 11.3, 11.6, 11.8], "bonds_at_the_saddle": "C–H 1.39 Å", "log10_prefactor": 13.8}, {"step": "chd* → cyclo[CCHCH2CH2CHCH]* + H*", "rev-vdW-DF2": [0.2, 0.65, 7.7, 8.7, 9.4], "r²SCAN+rVV10": [0.28, 0.76, 6.4, 7.7, 8.5], "optB88-vdW": [0.22, 0.69, 7.2, 8.3, 9.1], "RPBE": [0.22, 0.68, 7.3, 8.4, 9.1], "bonds_at_the_saddle": "C–H 1.70 Å", "log10_prefactor": 14.4}, {"step": "chd* → chd(g)", "rev-vdW-DF2": [1.77, 1.77, -1.0, 2.3, 4.5], "r²SCAN+rVV10": [1.9, 1.9, -2.4, 1.1, 3.6], "optB88-vdW": [1.6, 1.6, 0.7, 3.7, 5.8], "RPBE": [-0.02, 0.0, 13.0, 13.1, 13.1], "log10_prefactor": 17.8}]}, "the_precursor_alone": {"about": "One dose and purge of the precursor on the clean face at 400 °C, in rev-vdW-DF2's simulation.", "gases_given_off_less_taken_up_per_nm2": {"CoCl2(g)": -11, "Cl2(g)": 9.1, "[CoCl2]2(g)": -1.3}, "left_on_each_nm2": {"Cl*": 8.2}, "doubt": "For its gases to leave at 400 °C, the model's crowding has to weaken their binding: Cl2's by at least 2.4 eV. On a real face they may stay, or react in another way.", "one_of_its_routes": "CoCl2(g) → Co(s) + Cl2(g)", "steps": [{"step": "CoCl2(g) → CoCl2*", "rev-vdW-DF2": [-3.39, 0.0, 1.3, 2.7, 3.5], "r²SCAN+rVV10": [-3.11, 0.0, 2.1, 3.2, 3.7], "optB88-vdW": [-3.31, 0.0, 1.7, 3.0, 3.6], "RPBE": [-1.99, 0.0, 3.7, 3.8, 3.8]}, {"step": "CoCl2* → CoCl* + Cl*, with no saddle by assumption", "values": "as above"}, {"step": "CoCl* → Co* + Cl*", "values": "as above"}, {"step": "2 Cl* → Cl2(g)", "values": "as above"}, {"step": "Co* → Co(s)", "values": "as above"}]}, "by_thermodynamics": {"about": "Each reactant's most favourable overall reaction by itself or with the film, whatever its rate, among the calculated solids and this network's gases, by rev-vdW-DF2's free energy at 300 °C.", "CoCl2": {"reaction": "[CoCl2]2(g) → 2 CoCl2(s)", "electronic energy, and free energy at 200, 300 and 400 °C with each gas at 1 bar, in eV": {"rev-vdW-DF2": [-2.24, -1.0, -0.76, -0.52], "r²SCAN+rVV10": [-3.19, -1.95, -1.71, -1.47], "optB88-vdW": [-2.57, -1.34, -1.09, -0.85], "RPBE": [-0.48, 0.75, 1.0, 1.24]}, "agreement": "The functionals disagree on the sign at 300 °C, where they differ by up to 2.71 eV, or 238% of its mean size."}, "chd": {"reaction": "chd(g) → 4 C(s) + 2 CH4(g)", "electronic energy, and free energy at 200, 300 and 400 °C with each gas at 1 bar, in eV": {"rev-vdW-DF2": [-2.61, -3.19, -3.29, -3.38], "r²SCAN+rVV10": [-2.76, -3.33, -3.44, -3.53], "optB88-vdW": [-2.65, -3.22, -3.32, -3.42], "RPBE": [-2.14, -2.71, -2.81, -2.91]}, "agreement": "The functionals agree on the sign at 300 °C, where they differ by up to 0.63 eV, or 20% of its mean size."}}, "decomposition_in_the_gas": {"method": "Single points in Gaussian bases in our DFT code, on PBE0-D3(BJ) structures, for the single steps that a search with the learned potential OrbMol-v2 found likeliest. Saddles have transition-state theory's rates, and bonds that break without one a ceiling, from rejoining at every collision. The rates are for 10 Pa of the vapour in 100 Pa of N2, and are forward ones alone, so less is lost where the products rejoin. Surfaces, chains and routes of several steps aren't counted, and can be far faster. Against 5 measured rates of silanes' and aluminium alkyls' eliminations at high pressure, the rates were off by a mean factor of 18.1 in ωB97M-V, 19.8 in PBE0-D3(BJ) and 86.0 in r²SCAN-D4. As free-energy barriers, in ωB97M-V, 8 differences between them of over 0.2 eV (0.68 on average) were 29% off, and 100% had the right sign. So ωB97M-V missed our pass mark (tenfold, with differences under 50% off and 85% right in sign). No transition metal's rate was checked, nor the slowing at low pressure. These rates aren't in the simulation.", "CoCl2": {"fastest_at_400_°C": "CoCl2 → CoCl + Cl", "doubts": ["The splitting of Co2Cl4 isn't counted as decomposition. In ωB97M-V, under 0.1% of the formula units in 10 Pa are single CoCl2 at 100 °C, and 99.2% at 400 °C. The total lacks their reactions with each other, and the oligomers' own channels."], "log10 of a ceiling on the calculated channels' forward rate per second at 200, 300 and 400 °C": {"ωB97M-V": [-34.8, -26.1, -20.5], "PBE0-D3(BJ)": [-35.9, -26.8, -21.1], "r²SCAN-D4": [-36.8, -27.6, -21.7], "ωB97M(2)": [-34.3, -25.6, -20.1], "CCSD(T)": [-36.7, -27.6, -21.9]}}, "chd": {"fastest_at_400_°C": "chd → cyclo[CH2CHCHCHCHCH] + H", "doubts": ["A molecule with a ring or a multiple bond often falls apart fastest by a shift of hydrogen, a retro-ene step or its ring's opening, which the total lacks."], "log10 of a ceiling on the calculated channels' forward rate per second at 200, 300 and 400 °C": {"ωB97M-V": [-17.9, -11.9, -7.6], "PBE0-D3(BJ)": [-15.8, -10.2, -6.2], "r²SCAN-D4": [-14.8, -9.3, -5.4], "ωB97M(2)": [-18.4, -12.3, -7.9], "CCSD(T)": [-18.5, -12.3, -8.0]}}}}, "simulated_growth": {"about": "Simulated every 25 °C. Growth is the metal's atoms a nm² in the last cycle, and counts from 0.15. It's unlimited, as in chemical vapour deposition, if it's over 30 or if a dose of the precursor by itself still deposits over a quarter as much after 200 to 1,900 s of it, on the shared steps, which lack any traps or routes that this cycle's add. That deposit may then still be changing, by tenfold or more. What one reactant deposits otherwise is named at about that share, and etching is a net loss of the metal. Such rates assume an endless supply of gas. Self-limited growth needn't be saturated, since the cycle may clear the residues that stop a reactant by itself. A window is where growth is self-limited, the metal's share of the deposit is within 9 at.% of the film's, the precursor doesn't go on depositing with its residues, and no foreign solid is named. One is named only if it's favoured at the end of every dose (in unlimited growth, of the precursor's), among the elements and the incomplete set of compounds, nearly all binary, that were calculated. The face also has to hold over one atom a nm² of each of its foreign elements, even if only in whole ligands, so a solid may be favoured within a window too. Of several, the one that gains most for each of its atoms is named, though another may be more stable. All four functionals put every checked deposition from a halide, a carbonyl or RuO4 too far uphill, by about half of its enthalpy's mean size, so a lack of growth, or etching, may be false even where they agree.", "doubt": "For this halide the functionals may err downhill. rev-vdW-DF2's enthalpy of 1/2 [CoCl2]2(g) → Co(s) + Cl2(g) at 25 °C is 0.99 eV, 40% under ωB97M-V's 1.66 (which uses the metal's measured sublimation), and optB88-vdW's is near it. So their growth, above all by the precursor alone, may be false or begin too cold. In rev-vdW-DF2 CoCl2's dose is over 10,000 times its vapour pressure at 50 to 225 °C, so it would probably just condense there. The model doesn't let it, so any growth there may be false. Near or below the simulated amounts of C*, DFT's layers rebuild the face or react, so their saturation is unsure, and a real face may go on reacting.", "rev-vdW-DF2": {"outcomes": {"50 to 100 °C": "no growth of Co", "125 to 200 °C": "no growth of Co, with solid CoCl2 favoured", "225 to 275 °C": "no growth of Co", "300 to 350 °C": "unlimited growth", "375 to 400 °C": "no growth of Co, with solid C favoured", "425 to 650 °C": "unlimited growth, with solid C favoured"}, "°C": [100, 150, 200, 250, 300, 350, 400], "Co in a cycle": [0, 0, 0, 0.035, 0.23, 1.8, 0.053], "Co from the precursor alone": [0, 0, 0, 0.024, 0.23, 1.8, 9.1], "still_changing_in_the_last_cycle": "400 to 450 and 625 °C", "earlier_cycles_that_did_grow_where_the_last_doesn't,_if_ten_or_more": {"375 °C": 23}, "where_the_layer_swings_from_cycle_to_cycle_so_that_the_last_ones'_mean_is_given": "475 to 600 °C", "at_275_°C_where_the_cycles_give_no_growth": {"left_on_each_nm2": {"Cl*": 8.7}, "most_limiting_step": "2 Cl* → Cl2(g), in the dose and purge of CoCl2. Its barrier on the bare face is 4.75 eV. Made ten times faster both ways, it raises the growth a few cycles later from 0.083 to 0.27, the most of 3 tried that pile up no residue. Over the last 20 of 200 more cycles the mean growth is 0.27 with that haste, and 0.083 without."}}, "r²SCAN+rVV10": {"outcomes": {"50 to 225 °C": "no growth of Co, with solid CoCl2 favoured", "250 to 400 °C": "no growth of Co", "425 to 475 °C": "self-limited growth", "500 °C": "self-limited growth, with solid C favoured", "525 to 650 °C": "no growth of Co, with solid C favoured"}, "°C": [100, 150, 200, 250, 300, 350, 400], "Co in a cycle": [0, 0, 0, 0, 0, 0, 0.08], "Co from the precursor alone": [0, 0, 0, 0, 0, 0, 0], "at_400_°C_where_the_cycles_give_no_growth": {"left_on_each_nm2": {"Cl*": 8.1}, "most_limiting_step": "Cl* + H* → HCl*, in the dose and purge of chd. Its barrier on the bare face is 2.21 eV. Made ten times faster both ways, it raises the growth a few cycles later from 0.08 to 0.88, the most of 14 tried that pile up no residue. Over the last 20 of 200 more cycles the mean growth is 0.88 with that haste, and 0.08 without."}}, "optB88-vdW": {"outcomes": {"50 to 250 °C": "no growth of Co, with solid CoCl2 favoured", "275 to 325 °C": "no growth of Co", "350 °C": "unlimited growth", "375 to 450 °C": "no growth of Co, with solid C favoured", "475 to 650 °C": "unlimited growth, with solid C favoured"}, "°C": [100, 150, 200, 250, 300, 350, 400], "Co in a cycle": [0, 0, 0, 0.0074, 0.057, 0.34, 0], "Co from the precursor alone": [0, 0, 0, 0.0066, 0.057, 0.33, 1.0], "still_changing_in_the_last_cycle": "375, 450, 500 to 550 and 600 to 650 °C", "earlier_cycles_that_did_grow_where_the_last_doesn't,_if_ten_or_more": {"375 °C": 74, "400 °C": 29}, "at_325_°C_where_the_cycles_give_no_growth": {"left_on_each_nm2": {"Cl*": 8.2}, "most_limiting_step": "2 Cl* → Cl2(g), in the dose and purge of CoCl2. Its barrier on the bare face is 4.73 eV. Made ten times faster both ways, it raises the growth a few cycles later from 0.15 to 0.96, the most of 8 tried that pile up no residue. Over the last 20 of 200 more cycles the mean growth is 0.96 with that haste, and 0.15 without."}}, "RPBE": {"outcomes": {"50 to 400 °C": "no growth of Co", "425 to 650 °C": "no growth of Co, with solid C favoured"}, "°C": [100, 150, 200, 250, 300, 350, 400], "Co in a cycle": [0, 0, 0, 0, 0, 0, 0], "Co from the precursor alone": [0, 0, 0, 0, 0, 0, 0], "at_400_°C_where_the_cycles_give_no_growth": {"left_on_each_nm2": {"Cl*": 3.7, "C*": 0.54, "C2*": 0.14}, "most_limiting_step": "Cl* + H* → HCl*, in the dose and purge of chd. Its barrier on the bare face is 1.78 eV. Made ten times faster both ways, it raises the growth a few cycles later from -0.00037 to 0.0026, the most of 18 tried that pile up no residue. Over the last 20 of 200 more cycles the mean growth is 0.0034 with that haste, and 0.0005 without."}}, "rev-vdW-DF2, if every adsorbate crowds every other": {"50 to 100 °C": "no growth of Co", "125 to 200 °C": "no growth of Co, with solid CoCl2 favoured", "225 to 275 °C": "no growth of Co", "300 to 375 °C": "unlimited growth", "400 to 650 °C": "unlimited growth, with solid C favoured"}, "rev-vdW-DF2, if a metal atom can join or leave the film with one halogen, as at a kink": {"50 to 175 °C": "no growth of Co, with solid CoCl2 favoured", "200 to 250 °C": "no growth of Co", "275 °C": "unlimited growth, with solid CoCl2 favoured", "300 to 350 °C": "unlimited growth", "375 to 400 °C": "no growth of Co, with solid C favoured", "425 to 650 °C": "unlimited growth, with solid C favoured"}}, "one_simulated_cycle": {"about": "Cycle 100 of rev-vdW-DF2's simulation at 300 °C, on each nm². Only the largest amounts are given.", "doses": [{"dose": "CoCl2", "gases_given_off_less_taken_up": {"Cl2(g)": 0.23, "[CoCl2]2(g)": -0.12, "CoCl2(g)": -0.064}, "left_after_its_purge": {"Cl*": 8.7}}, {"dose": "chd", "gases_given_off_less_taken_up": {"CoCl2(g)": 0.066, "chd(g)": -0.051, "C6H6(g)": 0.051, "H2(g)": 0.05}, "left_after_its_purge": {"Cl*": 8.5}}]}, "simulated_window_up_to_400_°C": {"rev-vdW-DF2": "none", "r²SCAN+rVV10": "none", "optB88-vdW": "none", "RPBE": "none", "agreement": "No functional has one.", "rev-vdW-DF2, if every adsorbate crowds every other": "none", "rev-vdW-DF2, if a metal atom can join or leave the film with one halogen, as at a kink": "none"}}